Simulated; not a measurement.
{"material": "amorphous Si₅₄Al₂₄Y₂₂ oxynitride with 5% N", "nominal_atomic_percent": {"Al": 8.8, "N": 3.17, "O": 60.16, "Si": 19.8, "Y": 8.07}, "how_its_cells_were_made": "The learned potential PET-MAD-S 1.6 cooled 6 melts of about 101 atoms (starting temperature 3900 to 4300 K) at 87 to 94 K/ps, with its pressure corrected to DFT's, to 45% of their starting temperature, and then to 300 K in a few ps. VASP, in r²SCAN+rVV10 without spin, then relaxed each glass's atoms and volume at 0 K. Springs kept the hot anions from pairing. So fast a quench leaves more disorder than a real glass has, and the composition may really crystallise or unmix.", "cell": "Number 3 of 6. One cell's values scatter about the glass's.", "atoms_in_the_cell": {"Al": 9, "N": 3, "O": 61, "Si": 20, "Y": 8}, "structure": {"method": "A learned potential's quench, last relaxed in r²SCAN+rVV10 by our DFT code.", "cubic_cell_side_angstrom": 10.996, "positions_angstrom": {"Al": [[3.58, 9.09, 9.35], [0.71, 2.81, 2.29], [1.12, 9.53, 5.46], [2.98, 4.17, 7.07], [6.23, 0.13, 9.22], [3.28, 3.15, 1.12], [8.14, 6.67, 10.91], [10.63, 0.09, 2.04], [6.04, 8.68, 5.17]], "N": [[2.36, 8.46, 10.76], [8.23, 5.68, 6.69], [4.9, 7.82, 0.83]], "O": [[2.74, 3.54, 5.48], [6.8, 10.58, 7.67], [0.57, 6.64, 2.25], [6.24, 10.14, 1.1], [4.54, 4.84, 3.95], [7.63, 8.07, 7.85], [0.07, 9.37, 9.59], [4.96, 3.58, 1.68], [3.59, 5.77, 6.74], [7.81, 0.64, 9.8], [5.56, 8.82, 3.46], [6.86, 2.1, 7.1], [7.37, 8.19, 10.57], [10.52, 1.88, 3.38], [9.06, 1.15, 5.58], [0.64, 5.42, 10.75], [2.41, 3.56, 2.84], [4.35, 3.15, 7.81], [5.16, 10.38, 5.6], [9.48, 2.53, 10.08], [2.09, 5.8, 4.27], [3.92, 3.54, 10.4], [2.81, 9.43, 5.37], [9.56, 6.57, 0.9], [9.17, 6.62, 4.24], [9.94, 3.76, 7.86], [6.59, 7.0, 4.94], [3.57, 10.11, 7.91], [5.81, 4.26, 6.15], [6.98, 0.05, 3.29], [1.29, 0.8, 2.24], [9.31, 10.1, 7.66], [9.48, 0.67, 0.93], [0.53, 0.14, 5.24], [7.72, 8.39, 2.37], [9.84, 10.42, 3.49], [1.86, 4.44, 8.36], [7.63, 9.43, 5.61], [1.78, 10.98, 10.88], [2.48, 1.77, 8.97], [3.23, 9.92, 1.82], [6.66, 3.98, 8.8], [7.2, 4.82, 4.06], [3.71, 1.38, 1.31], [0.12, 9.47, 1.28], [2.96, 7.45, 2.51], [0.73, 9.26, 7.15], [1.56, 2.84, 0.65], [5.16, 1.43, 9.57], [5.92, 2.45, 4.18], [0.82, 8.22, 4.18], [8.4, 5.96, 9.18], [10.97, 0.79, 8.38], [6.94, 5.77, 0.83], [4.81, 8.18, 6.49], [3.53, 7.48, 8.64], [5.81, 6.35, 8.13], [7.34, 2.3, 0.76], [10.71, 6.37, 7.88], [5.27, 9.65, 9.83], [10.65, 4.2, 1.95]], "Si": [[1.65, 7.06, 3.39], [6.71, 9.62, 2.6], [9.55, 5.3, 7.77], [8.57, 1.54, 10.96], [3.36, 8.4, 1.22], [3.89, 2.37, 9.26], [10.23, 0.72, 4.51], [10.88, 10.18, 8.15], [7.91, 9.49, 7.21], [7.4, 6.5, 7.94], [3.95, 9.7, 6.41], [6.0, 3.38, 7.5], [1.0, 9.53, 10.89], [10.85, 5.57, 1.16], [7.92, 6.04, 5.02], [2.92, 4.4, 4.15], [6.0, 8.83, 0.09], [5.86, 4.02, 4.56], [2.52, 0.3, 1.31], [4.44, 6.88, 7.45]], "Y": [[9.83, 8.11, 2.86], [0.74, 2.88, 9.58], [5.89, 6.62, 2.59], [9.01, 1.74, 7.95], [6.17, 4.0, 10.9], [1.45, 6.45, 9.06], [6.88, 0.74, 5.39], [5.8, 1.57, 2.11]]}}, "density": {"method": "The volume that VASP's r²SCAN+rVV10 gave after the learned potential's quench.", "known_error": "It was 4% from the measured density (root mean square) in 45 oxide glasses and dense films.", "g_per_cm3": 3.16}, "thermal_conductivity": {"method": "Calculated by the harmonic theory of Allen and Feldman, in r²SCAN+rVV10 without spin, by our plane-wave PAW DFT code. That relaxed the cell's atoms again at its volume, to 0.003 eV/Å, and found its force constants by perturbation theory, at 500 eV and Γ. They were interpolated to 4×4×4 wavevectors, with the long-ranged forces of the Born charges. A mode's diffusivity sums its couplings to the others by the heat flux, and we gave that sum's delta function a Gaussian's standard deviation of 1.4 meV, which is four spacings of the lower half of the modes. The modes have Bose–Einstein statistics, and the structure is frozen at every temperature. Anharmonicity, the long free paths of sound waves, any electrons' heat and a film's interfaces are left out.", "known_error": "It usually reads low, and it failed its check on films. For about 55 bulk oxide glasses at room temperature, it gave a median 0.8 of the measured value, and 0.65 to 1.1 for eight in ten. About a quarter of those were measured as diffusivities, which we multiplied by our own heat capacities. For 19 oxide and nitride films the median was 0.8 too, but that range was 0.5 to 1.6, and it predicted the changes between one laboratory's films no better than assuming none. In–Zn and In–Ga–Zn oxides read 0.45 to 0.75, and no oxide of Hf or Zr could be checked. Other temperatures are nearly unchecked, and the cold values can be much lower still, as Si₃N₄'s was at 100 K.", "at_300_k_w_per_m_k": 0.809, "along_x_y_and_z_at_300_k_w_per_m_k": [0.874, 0.732, 0.822], "by_temperature_w_per_m_k": {"100 K": 0.394, "150 K": 0.555, "200 K": 0.668, "250 K": 0.749, "300 K": 0.809, "400 K": 0.89, "500 K": 0.939, "600 K": 0.97}}, "dielectric_response": {"method": "Perturbation theory in r²SCAN+rVV10 by our DFT code, on a shifted 2×2×2 mesh, with the ions' part from the harmonic modes at Γ. One soft mode can dominate that part in a cell.", "known_error": "These weren't themselves checked against measurements. In 356 oxide cells both constants were a median 2% above those of a method in VASP, whose static constant erred by about 25% against measured oxides. That one was 1.6 to 1.8 times too high for five of nine films with much La or Zr, and only 0.4 to 0.6 of the four highest measured constants, those of Nb₂O₅, SrTa₂O₆, LaLuO₃ and a bismuth borate.", "electronic_dielectric_constant": 2.74, "static_dielectric_constant": 8.37, "mean_born_charges_e": {"Al": 2.78, "N": -2.11, "O": -1.82, "Si": 3.17, "Y": 3.58}}, "run_times": ["r²SCAN+rVV10 relaxation, perturbation theory with a field and Allen–Feldman sums in our DFT code (101 atoms): 512 s on 16 vCPUs (AMD EPYC)."]}